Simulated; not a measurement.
{"formula": "HgTe", "space_group": "F-43m", "property": "dilute substitutional solute", "of": {"solute": "Bi"}, "method": {"name": "r²SCAN+rVV10 supercell, relaxed in a fixed cell and corrected for its strain", "program": "dft", "known_error": "In pure non-magnetic metals, plain r²SCAN missed 22 measured heats of solution by 0.13 eV on average and up to 0.5, 32 changes of volume by 0.6 Å³ and up to 3.8, with transition metals' the worst, and 18 bindings with a vacancy by 0.07 eV and up to 0.2, and all three heats at saturation were 0.3 to 0.7 eV too high; no compound was checked."}, "notes": ["One atom of Bi took the place of one of Hg or Te in a supercell of 54 atoms that repeats every 13.8 Å, and the atoms were relaxed in the fixed cell. Each of two unlike sites was calculated.", "No site between the atoms was calculated. Each relaxation kept its starting symmetry, so a lower form with less would have been missed. Zero-point motion and the entropy of vibrations are left out.", "The values leave out spin–orbit coupling."], "caution": "Some of these results are doubtful; see the notes after them.", "values": {"heat_of_solution_from_its_element_eV": null, "heat_of_solution_at_saturation_eV": null, "change_of_volume_Å3_per_solute_atom": null}, "structure": {"cell": {"a": 6.526}, "sites": [["Hg", "4a", 0, 0, 0], ["Te", "4c", 0.25, 0.25, 0.25]], "relaxed_in": "r²SCAN+rVV10", "starting_structure": "a measured one from the Crystallography Open Database"}, "ground_state": {"method": "r²SCAN+rVV10", "program": "dft", "energy_above_hull_meV_per_atom": 0, "magnetic_order": "none"}, "notes_on_the_results": {"notes": ["With the Bi on Hg, a check fails. The electrons or holes that it frees crowd the bands of so small a supercell, which can make its energy far too high. So the numbers below are only as calculated, and none counts as a value.", "Its heat of solution on Hg is 0.87 eV, counted from rhombohedral Bi (space group R-3m). That is for the growth of the host that favours the solute most, with a chemical potential, counted from the element at 0 K, of −0.32 eV for Hg, in equilibrium with elemental Te. It would be 0.93 eV on Te, in the growth that favours each. At saturation the heat on Te is 1.11 eV, with chemical potentials, counted from the elements at 0 K, of −0.19 eV for Bi and −0.32 eV for Te, in equilibrium with elemental Hg and solid Bi₂Te₃ from the Materials Project. The higher that is, the less dissolves.", "Relaxing moves the nearest atoms: 4 Te by 0.19 Å outwards on average. By the cell's stress and the host's bulk modulus, each atom of Bi would swell the crystal by 29.2 Å³, or 84% of a mean atom's volume. For the fixed cell's strain, 0.04 eV has been taken off its energy there. For so large a misfit, larger cells changed the heats by up to 0.2 eV in our tests. No moment was put on the solute.", "Only the neutral solute was calculated. The host's bands only touch or overlap slightly, so the real crystal may have a gap, and a charged solute may then cost less.", "The remaining notes are on the crystal's structure and ground state.", "The ground state's bands, in r²SCAN+rVV10, touch or overlap only slightly, and that functional can close a real gap."]}, "run_times": {"this_property": ["Choice of a supercell: 4 s on 16 vCPUs (AMD EPYC).", "r²SCAN+rVV10 single point, 3 runs (2 atoms, 15×15×15 k-mesh): 7 to 9 s each on 4 vCPUs (AMD EPYC), summing to 23 s.", "r²SCAN+rVV10 single point, 2 runs (54 atoms, 5×5×5 k-mesh): 83 to 99 s each on 16 vCPUs (AMD EPYC).", "r²SCAN+rVV10 relaxation in a fixed cell, 4 runs (54 atoms, 2×2×2 k-mesh): from 28 s (3 steps) to 33 s (4 steps) on 16 vCPUs (AMD EPYC), summing to 2.0 min.", "Together these used 83 vCPU-minutes.", "Its runs, timed or not, include those on the perfect crystal, but not any shared ones behind its elements' energies and its competing phases."]}}